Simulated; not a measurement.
{"formula": "Ba2ZnFeO6", "space_group": "Fm-3m", "property": "magnetic ground state among collinear orders", "method": {"name": "r²SCAN+U (U = 2.5 eV on Fe)", "program": "dft", "known_error": "On oxides and halides with a U in our tests, it told rightly whether a magnet has a net moment or is an antiferromagnet in 158 of 184, missed measured ordered moments by 0.3 μB on average, and gave an order to 10 of 11 that really have none. Its competing phases and elements may have used any of our builds. Put on one zero, their energies agreed within 0.13 meV per atom in nine of ten, but about one magnetic run in fifty ended in another state."}, "notes": ["The moments are spins alone, and a site's is that within a sphere whose radius is about 0.4 of its atom's shortest bond.", "Moments that are too large can reverse the polarisation's sign, as they do in iron."], "caution": "Some of these results are doubtful; see the notes after them.", "structure": {"cell": {"a": 7.969}, "sites": [["Ba", "8c", 0.25, 0.25, 0.25], ["Zn", "4a", 0, 0, 0], ["Fe", "4b", 0.5, 0.5, 0.5], ["O", "24e", 0.2637, 0, 0]], "relaxed_in": "r²SCAN+U (U = 2.5 eV on Fe)", "starting_structure": "a calculated one from the Alexandria database"}, "values": {"magnetic_order": "ferromagnetic", "kind_of_order_is_decided_in_this_method": true, "net_moment_μB_per_formula_unit": 4.01, "magnetisation_T": 0.37, "site_moments_μB": {"Fe": 2.72, "O": 0.16}, "spin_polarisation_at_fermi_level_percent": -97, "list_of_orders": [{"order": "parallel spins", "energy_meV_per_magnetic_atom": 0}, {"order": "spins opposed in 1/4 of the Fe–Fe pairs at 5.63 Å", "energy_meV_per_magnetic_atom": 27}, {"order": "spins opposed in 2/3 of the Fe–Fe pairs at 5.63 Å", "energy_meV_per_magnetic_atom": 54}, {"order": "spins opposed in half of the Fe–Fe pairs at 5.63 Å", "energy_meV_per_magnetic_atom": 54}]}, "ground_state": {"method": "r²SCAN+U", "program": "dft", "energy_above_hull_meV_per_atom": 114}, "notes_on_the_results": {"notes": ["By their coarse meshes of k-points, the list's energies can be several meV off.", "The polarisation is averaged over about 0.1 eV, and is negative since it favours the minority spin.", "This is the lowest state found from 12 collinear starts. The list's distances and energies, per Fe, are from rougher runs with fewer k-points, on the structure relaxed from parallel spins. With the two compared states relaxed and with the full k-points, the best other state lies 16.7 meV per Fe higher. The best other state turns over less often than the simplest orders do, as with two layers up and two down, or unevenly, as with one spin in four. Against parallel spins, the lowest of the simplest lies at +49 meV per Fe with the full k-points. The list leaves out the state without moments, which lies at +2553.", "The Fe ions lie on a symmetry axis and, by a rough count from the net moment, may have their d level partly filled. Uniform strains that split it led to no clearly lower state, but no run started from a Jahn–Teller distortion that alternates from ion to ion. So r²SCAN+U could have missed a gap that needs such a distortion, or an order of the orbitals or charges.", "The electrons with a U may settle in several states, and this is the lowest that a search found in this cell.", "It isn't a half-metal: the majority spin has a gap of 0.12 eV, but the Fermi level lies 0.05 eV above it.", "The crystal comes out as a metal with its U, which suits insulators: a U favours moments, and an order of charges or orbitals that would open a gap can be missed."]}}